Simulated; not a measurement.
{"formula": "CuGaS2", "space_group": "I-42d", "property": "point defect", "of": {"defect": "interstitial Cu"}, "method": {"name": "r²SCAN supercell at one k-point, searched from several starting structures in PBEsol, corrected for its size, and set against HSE06's band edges", "program": "VASP 6.6.1, with our DFT code for the band edges and the permittivity, and pydefect 0.10.1 for the correction", "known_error": "This sort of defect wasn't checked systematically, but donors' levels deeper than 0.1 eV were 0.4 eV from measured ones on average, and anion vacancies' 0.6 eV; formation energies were 0.5 eV off for Schottky and Frenkel pairs, nearly all in halides, and a like calculation of neutral oxygen vacancies was 0.8 eV off."}, "notes": ["Charges from +3 to −1 were calculated, in a supercell of 48 atoms whose images lie 9.9 Å apart. There, at one mean-value k-point, away from Γ, VASP relaxed nine defect structures with PBEsol, and then, with r²SCAN, the best at each charge that the defect held. A relaxation stops, often at its first step in the second functional, once it is predicted to gain under 4 meV more in the first or 8 meV in the second, and that gain is counted. One that runs out of steps may have up to 50 meV left. The size correction (after Kumagai and Oba) uses a static permittivity of 9.5 to 10.2 by axis.", "Where Cu has a partly filled d or f shell, its levels are less sure, since r²SCAN misplaces such a shell.", "The remaining notes are on the crystal's structure and ground state.", "r²SCAN puts Cu's and Ag's filled d levels too high, so such a compound's gap is typically 0.6 to 1.1 eV too narrow, and can close."], "caution": "Some of these results are doubtful; see the notes after them.", "structure": {"cell": {"a": 5.319, "c": 10.511}, "sites": [["Cu", "4a", 0, 0, 0], ["Ga", "4b", 0, 0, 0.5], ["S", "8d", 0.25, 0.25, 0.125]], "relaxed_in": "r²SCAN", "starting_structure": "a measured one from the Crystallography Open Database"}, "values": {"host_band_gap_eV": 2.15, "stable_charges": [1, -1], "further_charges_may_be_stable": true, "transition_levels": [{"charges": "+1/-1", "above_valence_band_eV": 2.07, "below_conduction_band_eV": 0.07}], "formation_energy_with_fermi_level_at_valence_band_top_eV": {"+1": 0.71, "-1": 4.85}, "formation_energy_with_fermi_level_in_mid_gap_eV": 1.78, "growth_for_these_energies": {"favours_the_defect": "most", "chemical_potentials_from_elements_at_0_K_eV": {"Cu": 0.0}, "in_equilibrium_with": ["elemental Cu"]}, "opposite_growth": {"chemical_potentials_from_elements_at_0_K_eV": {"Cu": -0.81}, "in_equilibrium_with": ["elemental S", "solid CuGa₅S₈ (structure by analogy)"], "adds_to_formation_energy_eV": 0.8}}, "ground_state": {"method": "r²SCAN", "program": "our DFT code", "energy_above_hull_meV_per_atom": 0, "magnetic_order": "none"}, "notes_on_the_results": {"notes": ["Aligned by the mean electrostatic potential, HSE06's valence-band top lies 0.71 eV below r²SCAN's, and its conduction-band bottom 0.18 eV above r²SCAN's, whose gap is 1.25 eV with the supercell's settings. Unless it is said below, a deep level stays put while those edges move, so its depth changes by that edge's shift.", "The level (+1/−1) is where those two charges cross, but the charge 0 may be stable between them, since the search for a trapped electron found only one that has at most a quarter of its orbital on any one atom, and whose depth this method can't give. The charge of −1 may not be stable at all, since the state at a charge of 0 may lie lower.", "At a charge of +1, it has 4 S at 2.33 to 2.38 Å, 3 Cu at 2.58 to 2.61 Å and 3 Ga at 2.74 to 2.80 Å. At a charge of −1, it has 3 S at 2.26 to 2.58 Å, 2 Ga at 2.34 to 2.38 Å and 2 Cu at 2.40 Å.", "These further numbers aren't settled. By r²SCAN's own states, at +1, 0 and −1, (+1/0) lies 0.08 eV inside the conduction band. At a charge of 0 the search for a trapped electron found one that is bound by 0.08 eV, but only 23% of it lies on its leading atom. The distortion that traps the electron costs 0.61 eV, so that its light would peak at 1.45 eV.", "The level (+1/−1) lies so near the conduction-band bottom that the charge −1 may not be stable. Only its likeliest places were calculated, so a lower one may have been missed. Only the nearest neighbours are listed, so longer bonds may be left out."]}, "run_times": {"this_property": ["Our DFT code, r²SCAN single point (8 atoms, 75 k-points): 6 s on 4 vCPUs (AMD EPYC).", "Our DFT code, HSE06 single point (8 atoms, 5×5×5 k-mesh): 29 s on 16 vCPUs (AMD EPYC).", "Our DFT code, r²SCAN single point with band energies (8 atoms, 147 k-points, bands at 4 k-points): 5 s on 4 vCPUs (AMD EPYC).", "Our DFT code, r²SCAN DFPT Γ-point phonons, permittivity and Born charges with their ground state (8 atoms, 147 k-points, 147-point k-mesh for the density and further k-points of its own for the field's response): 31 s on 16 vCPUs (AMD EPYC).", "pydefect, finite-size charge corrections, 17 runs: 2 to 3 s each on 4 vCPUs, summing to 38 s.", "Its runs, timed or not, include those on the perfect crystal, and any on an element, but not those behind its hull of competing phases."]}}